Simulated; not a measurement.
{"formula": "CsGeCl3", "space_group": "R3m", "property": "the gap's shift by zero-point motion and by warming, and its slope", "method": {"name": "the gap with temperature, starting from the crystal as relaxed in r²SCAN+rVV10", "program": "VASP 6.6.1; our DFT code; the learned potential PET-OMAD", "settings": {"functional": "r2SCAN"}, "run_in": "r²SCAN", "in_general": "Second-order perturbation theory (Allen, Heine and Cardona, non-adiabatic) shifts the ground state's band edges by PBEsol's or r²SCAN's harmonic phonons, corrected for long polar waves. Thermal expansion comes from a learned potential, which relaxes the crystal itself, and its effect from the ground state's method. Anharmonicity, spin–orbit coupling and excitons are omitted. PBE's zero-point shifts mostly lie within 25% of measured ones (Miglio and others, 2020), and slopes are usually too gentle. A run that names no functional takes r²SCAN where the tool allows that for the crystal, and otherwise PBEsol. In our tests on 15 crystals, r²SCAN's zero-point shifts were 40% over measured ones at the median. PBEsol's shifts are ABINIT's or Quantum ESPRESSO 7.5's, with our own pseudopotentials. r²SCAN's are VASP's, from displaced supercells. Our scripts join the sums and work out α, the expansion, supercells' force constants and, outside ABINIT, the longest waves."}, "values": {"zero-point_shift_of_the_gap_with_r²SCAN's_phonons_in_meV": null, "shift_of_the_gap_at_300_K_from_the_static_crystal's_with_r²SCAN's_phonons_in_meV": null, "change_of_the_gap_with_temperature_near_300_K_with_r²SCAN's_phonons_in_meV/K": null, "change_of_the_gap_with_temperature_near_300_K_at_a_fixed_lattice_with_r²SCAN's_phonons_in_meV/K": -0.334, "zero-point_shift_of_the_gap_at_a_fixed_lattice_with_r²SCAN's_phonons_in_meV": -146, "shift_of_the_gap_at_300_K_at_a_fixed_lattice_with_r²SCAN's_phonons_in_meV": -194, "band_gap_at_300_K_with_r²SCAN's_phonons_in_eV": null, "Fröhlich_coupling_α_of_the_more_strongly_coupled_carrier_with_r²SCAN's_phonons": 3.2}, "structure": {"cell": {"a": 7.573, "c": 9.294}, "sites": [["Cs", "3a", 0, 0, 0], ["Ge", "3a", 0, 0, 0.4859], ["Cl", "9b", 0.1534, 0.8466, 0.3485]], "relaxed_in": "r²SCAN+rVV10", "starting_structure": "a calculated one from the Materials Project"}, "notes_on_the_results": {"notes": ["The gap with temperature, by the non-adiabatic theory of Allen, Heine and Cardona in VASP, with r²SCAN's electrons and harmonic phonons in the ground state's own cell. Between the ground state's band edges this calculation has a gap of 2.02 eV.", "At a fixed lattice, zero-point motion moves the valence edge (at the zone-boundary point k = (0, 0, 1.5)) by +45 meV and the conduction edge (at the zone-boundary point k = (0, 0, 1.5)) by −101, and so the gap by −146. At 300 K these are −6, −199 and −194 meV.", "For comparison, the long-range field of polar phonons alone would bind a hole by 49 meV (α = 2, with ⟨√m⟩² = 0.24 electron masses), and an electron by 80 meV (α = 3.2, with ⟨√m⟩² = 0.62 electron masses). That is Fröhlich's αħω, with ε∞ = 3.9, ε₀ = 11.2 and a mean polar phonon of 25 meV. The Born charges and ε∞ are by perturbation theory in our DFT code, with r²SCAN.", "The phonons' mean energy is 14 meV. The atoms' root mean square displacements along one axis at 0 and 300 K are, in pm: Cl 7.4 and 20.3; Ge 5.0 and 14.2; Cs 5.7 and 20.0.", "The thermal expansion is left out, since in the learned potential PET-OMAD, which relaxes the structure in place of DFT, some modes change so steeply with strain that the approximation fails by 300 K, as it does near a soft mode or in a very anharmonic crystal. Taken at face value it gives a mean linear coefficient of 50.1 × 10⁻⁶/K.", "Without the expansion there are no totals. At a fixed lattice, the gap changes by −0.334 meV/K near 300 K.", "The phonons were calculated in one supercell, of 40 atoms and with one wave vector for its electrons, and interpolated to a mesh of 24×24×24, with a correction for longer polar waves. Halving that mesh moves the shifts at 0 and 300 K by 23 and 8 meV, and the slope by 0.13 meV/K, so they are rough. The sum's broadening, of 20 meV, makes the polar phonons' part of the slope a tenth or two too steep. The interpolation has the atoms' dipoles but not their quadrupoles, which overstates the piezoelectric coupling to sound, and can steepen the gap's fall by a few hundredths of a meV/K. Cl and Cs move so far that anharmonicity, which is left out, probably matters at 300 K."]}, "run_times": {"this_calculation": ["Our DFT code, r²SCAN single point (5 atoms, 108 k-points): 4 s on 4 vCPUs (AMD EPYC).", "Our DFT code, r²SCAN DFPT permittivity and Born charges with their ground state (5 atoms, 108 k-points, 500-point k-mesh for the density and further k-points of its own for the field's response): 58 s on 4 vCPUs (AMD EPYC).", "The learned potential PET-OMAD, relaxation, and quasi-harmonic phonons in supercells (5-atom unit cell): 36 s on 4 vCPUs (Intel Xeon)."]}}